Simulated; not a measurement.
{"formula": "NbN", "space_group": "P6_3/mmc", "property": "lattice thermal conductivity", "of": {"temperature_K": 300}, "method": {"name": "the phonons' Boltzmann equation with three-phonon, four-phonon and isotope scattering but none by electrons, and wave-like tunnelling between branches, on forces from r²SCAN", "program": "The DFT code, phono3py 4.13 and FourPhonon 1.3, with our own scripts for the force constants", "known_error": "In our test on six metals, against the lattice's part in published calculations that have the electrons' scattering, three came within 15% and three were about 2 to 4 times too high, and four carbides and nitrides that we checked for their high values were 4 to 9 times too high."}, "notes": ["The conductivity is a mean over directions, for the perfect lattice as it is at 0 K, whether or not that survives to this temperature.", "The force constants were fitted to the forces in 84 randomly displaced supercells, without the long-range forces of Born charges, which need a gap.", "In r²SCAN the crystal has no gap, or one of under 0.1 eV. Heat that electrons carry, which is most of a good metal's, is left out, and so is their scattering of phonons. In our test, InAs, InSb and black phosphorus, whose calculated gaps are under 0.1 eV, came within 13% of their measured conductivities. Cu, TiC and θ-TaN came within 15% of the lattice's part in published calculations that have that scattering, but W was 4 times as high. Al was about 2 to 3.5 times as high as published even without it. TiN, HfN, TaC and NbC, which were checked for their high values, were 4 to 9 times as high as published lattice parts.", "The strongest bonds set the cubic forces' share, which says little of a loosely held atom.", "The carriers' medians are weighted by the heat that each mode carries, and that of the free path needn't be the product of the other two. These medians follow whichever modes still carry the heat, so more scattering can raise them.", "Branches are counted from the lowest at each wavevector.", "The phonons' mesh has 3,971 wavevectors, and a listed mode's share of the heat is that of all its equivalent wavevectors together. The modes nearest Γ also stand for the longer waves that the mesh misses, so their shares, and those of the lowest frequencies, depend on the mesh.", "The grains' walls are taken to scatter every phonon. The values by axis within one grain have the bulk crystal's tunnelling.", "The heat capacity and the diffusivity too are the vibrations' alone.", "The supercells' electrons are smeared by 0.2 eV, which weakens any anomaly that comes from the Fermi surface.", "Wavevectors q are in the reciprocal axes of the conventional cell.", "The remaining notes are on the crystal's structure and ground state.", "A real form can lie above another if it is made at high pressure or temperature. DFT can also misrank two forms, as r²SCAN puts rutile above anatase, and hcp Co above bcc."], "caution": "Some of these results are doubtful; see the notes after them.", "values": {"conductivity_W_per_m_K": 150, "conductivity_by_axis_W_per_m_K": {"a": 160, "b": 160, "c": 130}, "isotopically_pure_conductivity_W_per_m_K": 150, "conductivity_in_100_nm_grains_W_per_m_K": 50, "conductivity_by_axis_within_one_100_nm_grain_W_per_m_K": {"a": 56, "b": 56, "c": 37}, "frequency_below_which_heat_is_carried_in_100_nm_grains_cm-1": {"50%": 193, "90%": 262}, "percent_of_heat_by_the_lowest_three_branches_in_100_nm_grains": 67, "lattice_thermal_diffusivity_mm2_per_s": 52, "isochoric_heat_capacity_MJ_per_m3_K": 2.88, "heat_carriers": {"median_free_path_nm": 240, "median_speed_km_per_s": 4.2, "median_lifetime_ps": 49, "percent_of_heat_capacity_that_carries_half_the_heat": 3.8}, "frequency_below_which_heat_is_carried_cm-1": {"50%": 182, "90%": 234}, "percent_of_heat_by_frequency_cm-1": {"0 to 50": 5, "50 to 100": 6, "100 to 150": 16, "150 to 200": 44, "200 to 250": 22, "250 to 300": 5, "over 300": 2}, "percent_of_heat_by_branch": {"1": 20, "2": 26, "3": 26, "4": 13, "5": 11, "6": 3, "7 to 12": 1}, "modes_that_carry_the_most_heat": [{"branch": 3, "at": "q = (0, 0, 1/11)", "equivalent_wavevectors": 2, "frequency_cm-1": 48, "speed_km_per_s": 8.8, "lifetime_ps": 460, "percent_of_heat": 1.9}, {"branch": 3, "at": "q = (1/19, 0, 0)", "equivalent_wavevectors": 6, "frequency_cm-1": 59, "speed_km_per_s": 8.5, "lifetime_ps": 120, "percent_of_heat": 1.6}, {"branch": 4, "at": "q = (2/19, 1/19, 3/11)", "equivalent_wavevectors": 24, "frequency_cm-1": 189, "speed_km_per_s": 6.2, "lifetime_ps": 90, "percent_of_heat": 1.6}, {"branch": 5, "at": "q = (1/19, 0, 4/11)", "equivalent_wavevectors": 12, "frequency_cm-1": 188, "speed_km_per_s": 7.3, "lifetime_ps": 120, "percent_of_heat": 1.4}, {"branch": 2, "at": "q = (1/19, 0, 1/11)", "equivalent_wavevectors": 12, "frequency_cm-1": 46, "speed_km_per_s": 5.2, "lifetime_ps": 140, "percent_of_heat": 1.2}, {"branch": 3, "at": "q = (2/19, 1/19, 1/11)", "equivalent_wavevectors": 24, "frequency_cm-1": 154, "speed_km_per_s": 7.2, "lifetime_ps": 42, "percent_of_heat": 1.1}, {"branch": 3, "at": "q = (3/19, 1/19, 1/11)", "equivalent_wavevectors": 24, "frequency_cm-1": 197, "speed_km_per_s": 5.7, "lifetime_ps": 70, "percent_of_heat": 1.1}, {"branch": 3, "at": "q = (1/19, 0, 3/11)", "equivalent_wavevectors": 12, "frequency_cm-1": 149, "speed_km_per_s": 7.8, "lifetime_ps": 77, "percent_of_heat": 1.0}], "heat_capacity_weighted_anharmonic_linewidth_percent_of_frequency": 0.29, "cubic_forces_at_classical_thermal_displacements_percent_of_harmonic": 10, "four_phonon_percent_of_heat_carrying_phonons_scattering": 6, "tunnelling_percent_of_conductivity": 0}, "measured": ["Measured on NbN (cubic, Fm-3m): thermal conductivity 4.3 W/(m K).", "Measured on NbN (phase not stated): thermal conductivity 4.2 W/(m K) (approximate value)."], "structure": {"cell": {"a": 2.97, "c": 5.58}, "sites": [["Nb", "2c", "1/3", "2/3", 0.25], ["N", "2a", 0, 0, 0]], "relaxed_in": "r²SCAN", "starting_structure": "a measured one from the Crystallography Open Database"}, "ground_state": {"method": "r²SCAN", "program": "dft", "energy_above_hull_meV_per_atom": 27, "magnetic_order": "none"}, "notes_on_the_results": {"notes": ["Its phonons live so long that scattering by electrons, which is left out, may well dominate. So the conductivity may be several times too high, and fall too fast with temperature.", "The conductivity would be 8% higher without four-phonon scattering, and 9% lower in the relaxation-time approximation.", "Our own correction for the longest sound waves, which phono3py's mesh samples poorly, gives 3% of the conductivity.", "By the fitted force constants, the lowest optical mode at Γ is 174 cm⁻¹, moving the atoms mostly perpendicular to c, with 100% of its kinetic energy on Nb; and the lowest mode of the waves that double the cell, at A, is 131 cm⁻¹, moving the atoms mostly perpendicular to c, with 93% of its kinetic energy on Nb.", "A separate calculation of its harmonic spectrum, by frozen waves, found no imaginary mode at its own wavevectors.", "The remaining notes are on the crystal's structure and ground state.", "The crystal lies 27 meV per atom above another structure of this formula, one built by analogy with a form of TaN, in space group P-62m."]}, "run_times": {"this_property": ["Drawing of randomly displaced supercells: 1 s on 4 vCPUs (AMD EPYC).", "r²SCAN single point, 78 runs: from 8 s (20 atoms, 80 k-points) to 44 s (32 atoms, 144 k-points) on 16 vCPUs, summing to 19 min.", "r²SCAN single point, 10 runs (16 atoms): from 18 s to 23 s (both of those: 108 k-points) on 4 vCPUs (AMD EPYC), summing to 3.5 min.", "phono3py and FourPhonon, phonon Boltzmann transport with three-phonon scattering and randomly sampled four-phonon processes, after a fit of force constants to given forces (4 atoms, 3,971 three-phonon q-points): 5.7 min on 16 vCPUs (AMD EPYC).", "Together these used 6.9 vCPU-hours."]}}